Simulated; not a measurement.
{"series": "Core levels after adsorption of BCl3 on AlN(10-10)", "what_changes": "how the surface is ended", "about": "These values are gathered from the members' own records, and the series may have further members that aren't given here. A pair of members is compared in the methods that have both. The methods disagree on it if two put it in opposite orders, each by more than any stated margin, and it's otherwise too close to tell if one is within that margin. Signs are counted likewise. A percentage is null where the mean size is within the margin. Agreement between methods doesn't show that they're right.", "quantities": [{"quantity": "B 1s binding energy from the clean face's vacuum level, in eV", "methods_and_checks": ["Plane-wave PAW DFT in VASP 6.6.1, as the difference of total energies with and without a core hole, corrected on a surface for the hole's periodic images. Each functional takes the same structure, which r²SCAN+rVV10 in our DFT code relaxed, mostly from a learned potential's proposal. Each element's binding energies are tied to one measured line, so the functionals' agreement on their size shows little, and it's their changes between members that test them. The runs have a frozen core, and on our test molecules r²SCAN's 2p shifts of Al, Si, P and S were on average 6 to 7% larger than all-electron PySCF's, by up to 0.6 eV, and some metals' were off by as large a share or more. A small shift whose initial- and final-state parts nearly cancel can be off by a larger one. A member with unlike atoms of an element gives the sort that its note names. Unless the quantity names an element, that atom can be of another element from one member to the next, as the one that binds comes first. Outside metals each face has its own zero, its vacuum level, so a change of binding energy between faces includes that of their potentials, and spectra wouldn't show it as it stands. Members can differ in their site and coverage, and their own records have the known errors."], "members": [{"member": "AlN(10-10), with one NH₂ on each top Al and one H on each top N", "note": "1s of B in BCl3, bonded to 3 Cl, and to N of the surface; its sort is unchecked against measurements", "r²SCAN": 196.74, "HSE06": 196.65, "PBEsol": 196.73}, {"member": "AlN(10-10), with one OH on each top Al and one H on each top N", "note": "1s of B in BCl3, bonded to 3 Cl, and to O of the surface; its sort is unchecked against measurements", "r²SCAN": 197.05, "HSE06": 196.97, "PBEsol": 197.04}], "agreement": {"margin": 0.1, "all methods": {"on_each_member's_sign": {"agree": 2, "disagree": 0}, "on_each_pair's_order": {"agree": 1, "disagree": 0}}, "HSE06 against r²SCAN": {"on_each_member's_sign": {"agree": 2, "disagree": 0}, "on_each_pair's_order": {"agree": 1, "disagree": 0}, "mean_difference": -0.085, "mean_absolute_difference_as_percent_of_the_mean_size": 0.0, "mean_absolute_difference_in_changes_between_members_as_percent_of_their_mean_size": 3.2}, "PBEsol against r²SCAN": {"on_each_member's_sign": {"agree": 2, "disagree": 0}, "on_each_pair's_order": {"agree": 1, "disagree": 0}, "mean_difference": -0.01, "mean_absolute_difference_as_percent_of_the_mean_size": 0.0, "mean_absolute_difference_in_changes_between_members_as_percent_of_their_mean_size": 0.0}}}, {"quantity": "shift from free BCl3's B bonded to 3 Cl, in eV", "methods_and_checks": ["Plane-wave PAW DFT in VASP 6.6.1, as the difference of total energies with and without a core hole, corrected on a surface for the hole's periodic images. Each functional takes the same structure, which r²SCAN+rVV10 in our DFT code relaxed, mostly from a learned potential's proposal. Each element's binding energies are tied to one measured line, so the functionals' agreement on their size shows little, and it's their changes between members that test them. The runs have a frozen core, and on our test molecules r²SCAN's 2p shifts of Al, Si, P and S were on average 6 to 7% larger than all-electron PySCF's, by up to 0.6 eV, and some metals' were off by as large a share or more. A small shift whose initial- and final-state parts nearly cancel can be off by a larger one. A member with unlike atoms of an element gives the sort that its note names. Unless the quantity names an element, that atom can be of another element from one member to the next, as the one that binds comes first. Outside metals each face has its own zero, its vacuum level, so a change of binding energy between faces includes that of their potentials, and spectra wouldn't show it as it stands. Members can differ in their site and coverage, and their own records have the known errors."], "members": [{"member": "AlN(10-10), with one NH₂ on each top Al and one H on each top N", "note": "1s of B in BCl3, bonded to 3 Cl, and to N of the surface; counted from free BCl3's B bonded to 3 Cl; its sort is unchecked against measurements", "r²SCAN": -3.24, "HSE06": -3.33, "PBEsol": -3.25}, {"member": "AlN(10-10), with one OH on each top Al and one H on each top N", "note": "1s of B in BCl3, bonded to 3 Cl, and to O of the surface; counted from free BCl3's B bonded to 3 Cl; its sort is unchecked against measurements", "r²SCAN": -2.93, "HSE06": -3.01, "PBEsol": -2.94}], "agreement": {"margin": 0.1, "all methods": {"on_each_member's_sign": {"agree": 2, "disagree": 0}, "on_each_pair's_order": {"agree": 1, "disagree": 0}}, "HSE06 against r²SCAN": {"on_each_member's_sign": {"agree": 2, "disagree": 0}, "on_each_pair's_order": {"agree": 1, "disagree": 0}, "mean_difference": -0.085, "mean_absolute_difference_as_percent_of_the_mean_size": 2.8, "mean_absolute_difference_in_changes_between_members_as_percent_of_their_mean_size": 3.2}, "PBEsol against r²SCAN": {"on_each_member's_sign": {"agree": 2, "disagree": 0}, "on_each_pair's_order": {"agree": 1, "disagree": 0}, "mean_difference": -0.01, "mean_absolute_difference_as_percent_of_the_mean_size": 0.3, "mean_absolute_difference_in_changes_between_members_as_percent_of_their_mean_size": 0.0}}}, {"quantity": "Cl 2p3/2 binding energy from the clean face's vacuum level, in eV", "methods_and_checks": ["Plane-wave PAW DFT in VASP 6.6.1, as the difference of total energies with and without a core hole, corrected on a surface for the hole's periodic images. Each functional takes the same structure, which r²SCAN+rVV10 in our DFT code relaxed, mostly from a learned potential's proposal. Each element's binding energies are tied to one measured line, so the functionals' agreement on their size shows little, and it's their changes between members that test them. The runs have a frozen core, and on our test molecules r²SCAN's 2p shifts of Al, Si, P and S were on average 6 to 7% larger than all-electron PySCF's, by up to 0.6 eV, and some metals' were off by as large a share or more. A small shift whose initial- and final-state parts nearly cancel can be off by a larger one. A member with unlike atoms of an element gives the sort that its note names. Unless the quantity names an element, that atom can be of another element from one member to the next, as the one that binds comes first. Outside metals each face has its own zero, its vacuum level, so a change of binding energy between faces includes that of their potentials, and spectra wouldn't show it as it stands. Members can differ in their site and coverage, and their own records have the known errors."], "members": [{"member": "AlN(10-10), with one NH₂ on each top Al and one H on each top N", "note": "2p3/2 of Cl in BCl3, bonded to B; the mean of 1 at 203.26 and 2 at 203.39 in r²SCAN; its sort is unchecked against measurements", "r²SCAN": 203.34, "HSE06": 203.33, "PBEsol": 203.34}, {"member": "AlN(10-10), with one OH on each top Al and one H on each top N", "note": "2p3/2 of Cl in BCl3, bonded to B; its sort is unchecked against measurements", "r²SCAN": 203.37, "HSE06": 203.35, "PBEsol": 203.37}], "agreement": {"margin": 0.1, "all methods": {"on_each_member's_sign": {"agree": 2, "disagree": 0}, "on_each_pair's_order": {"agree": 0, "disagree": 0, "too_close_to_tell": 1}}, "HSE06 against r²SCAN": {"on_each_member's_sign": {"agree": 2, "disagree": 0}, "on_each_pair's_order": {"agree": 0, "disagree": 0, "too_close_to_tell": 1}, "mean_difference": -0.015, "mean_absolute_difference_as_percent_of_the_mean_size": 0.0, "mean_absolute_difference_in_changes_between_members_as_percent_of_their_mean_size": null}, "PBEsol against r²SCAN": {"on_each_member's_sign": {"agree": 2, "disagree": 0}, "on_each_pair's_order": {"agree": 0, "disagree": 0, "too_close_to_tell": 1}, "mean_difference": 0.0, "mean_absolute_difference_as_percent_of_the_mean_size": 0.0, "mean_absolute_difference_in_changes_between_members_as_percent_of_their_mean_size": null}}}, {"quantity": "shift from free BCl3's Cl bonded to B, in eV", "methods_and_checks": ["Plane-wave PAW DFT in VASP 6.6.1, as the difference of total energies with and without a core hole, corrected on a surface for the hole's periodic images. Each functional takes the same structure, which r²SCAN+rVV10 in our DFT code relaxed, mostly from a learned potential's proposal. Each element's binding energies are tied to one measured line, so the functionals' agreement on their size shows little, and it's their changes between members that test them. The runs have a frozen core, and on our test molecules r²SCAN's 2p shifts of Al, Si, P and S were on average 6 to 7% larger than all-electron PySCF's, by up to 0.6 eV, and some metals' were off by as large a share or more. A small shift whose initial- and final-state parts nearly cancel can be off by a larger one. A member with unlike atoms of an element gives the sort that its note names. Unless the quantity names an element, that atom can be of another element from one member to the next, as the one that binds comes first. Outside metals each face has its own zero, its vacuum level, so a change of binding energy between faces includes that of their potentials, and spectra wouldn't show it as it stands. Members can differ in their site and coverage, and their own records have the known errors."], "members": [{"member": "AlN(10-10), with one NH₂ on each top Al and one H on each top N", "note": "2p3/2 of Cl in BCl3, bonded to B; the mean of 1 at -3.62 and 2 at -3.49 in r²SCAN; counted from free BCl3's Cl bonded to B; its sort is unchecked against measurements", "r²SCAN": -3.53, "HSE06": -3.56, "PBEsol": -3.53}, {"member": "AlN(10-10), with one OH on each top Al and one H on each top N", "note": "2p3/2 of Cl in BCl3, bonded to B; counted from free BCl3's Cl bonded to B; its sort is unchecked against measurements", "r²SCAN": -3.51, "HSE06": -3.54, "PBEsol": -3.5}], "agreement": {"margin": 0.1, "all methods": {"on_each_member's_sign": {"agree": 2, "disagree": 0}, "on_each_pair's_order": {"agree": 0, "disagree": 0, "too_close_to_tell": 1}}, "HSE06 against r²SCAN": {"on_each_member's_sign": {"agree": 2, "disagree": 0}, "on_each_pair's_order": {"agree": 0, "disagree": 0, "too_close_to_tell": 1}, "mean_difference": -0.03, "mean_absolute_difference_as_percent_of_the_mean_size": 0.9, "mean_absolute_difference_in_changes_between_members_as_percent_of_their_mean_size": null}, "PBEsol against r²SCAN": {"on_each_member's_sign": {"agree": 2, "disagree": 0}, "on_each_pair's_order": {"agree": 0, "disagree": 0, "too_close_to_tell": 1}, "mean_difference": 0.005, "mean_absolute_difference_as_percent_of_the_mean_size": 0.1, "mean_absolute_difference_in_changes_between_members_as_percent_of_their_mean_size": null}}}]}